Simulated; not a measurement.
{"material": "amorphous Ta₅₂Si₃₃Nb₁₅ oxide", "nominal_atomic_percent": {"Nb": 4.5, "O": 70.01, "Si": 9.9, "Ta": 15.59}, "how_its_cells_were_made": "The learned potential PET-MAD-S 1.6 cooled 6 melts of about 100 atoms (starting temperature 4300 to 4500 K) at 94 to 99 K/ps, with its pressure corrected to DFT's, to 45% of their starting temperature, and then to 300 K in a few ps. VASP, in r²SCAN+rVV10 without spin, then relaxed each glass's atoms and volume at 0 K. Springs kept the hot anions from pairing. So fast a quench leaves more disorder than a real glass has, and the composition may really crystallise or unmix.", "cell": "Number 6 of 6. One cell's values scatter about the glass's.", "atoms_in_the_cell": {"Nb": 5, "O": 68, "Si": 9, "Ta": 15}, "structure": {"method": "A learned potential's quench, last relaxed in r²SCAN+rVV10 by our DFT code.", "cubic_cell_side_angstrom": 11.44, "positions_angstrom": {"Nb": [[5.0, 5.17, 3.38], [8.78, 0.87, 9.18], [3.31, 6.51, 10.49], [0.94, 9.21, 0.92], [10.83, 9.87, 9.28]], "O": [[0.25, 5.71, 7.49], [6.14, 8.38, 5.44], [6.22, 10.04, 10.38], [6.23, 11.22, 4.91], [1.43, 9.97, 9.03], [6.47, 5.73, 2.3], [8.09, 5.47, 0.16], [1.51, 5.52, 10.66], [4.38, 10.96, 9.08], [0.76, 2.89, 10.15], [3.97, 4.08, 2.23], [6.33, 10.18, 7.29], [0.13, 9.45, 4.45], [7.18, 0.98, 10.21], [4.56, 7.78, 9.84], [11.33, 10.17, 11.18], [1.37, 0.26, 4.64], [4.05, 9.24, 7.46], [2.55, 1.04, 8.92], [4.28, 4.92, 10.13], [9.97, 0.54, 5.43], [4.39, 9.25, 1.87], [8.56, 5.44, 8.52], [4.6, 0.15, 0.69], [4.48, 4.94, 5.15], [10.83, 0.63, 9.17], [10.88, 7.96, 9.39], [0.5, 4.47, 5.22], [4.88, 3.55, 7.95], [1.78, 6.84, 5.24], [3.69, 6.83, 0.9], [8.72, 7.09, 6.19], [3.66, 11.43, 6.15], [8.18, 1.84, 4.05], [9.06, 10.38, 9.61], [6.73, 4.9, 6.6], [10.6, 5.21, 10.01], [3.98, 2.39, 5.52], [10.65, 9.93, 7.36], [9.93, 3.9, 6.89], [2.28, 6.99, 8.89], [9.84, 3.44, 0.11], [8.64, 4.46, 4.81], [8.38, 10.08, 5.67], [3.65, 9.25, 4.64], [4.33, 6.95, 3.36], [8.94, 6.57, 2.38], [11.15, 6.54, 3.76], [6.76, 3.92, 9.87], [4.81, 2.23, 10.2], [10.96, 8.21, 1.73], [6.73, 2.08, 6.21], [3.93, 0.17, 3.17], [8.33, 0.67, 7.46], [1.47, 3.46, 1.22], [2.19, 10.64, 1.42], [8.27, 3.91, 2.32], [0.98, 3.13, 7.39], [1.92, 5.17, 3.2], [2.27, 2.51, 3.48], [1.05, 0.4, 7.11], [11.15, 5.6, 1.32], [1.83, 8.13, 11.27], [9.12, 2.71, 9.25], [1.72, 9.54, 6.41], [6.28, 3.67, 4.09], [2.12, 8.24, 2.7], [7.02, 8.07, 8.31]], "Si": [[2.37, 3.78, 2.5], [7.9, 3.43, 3.82], [3.76, 10.75, 1.79], [10.54, 6.74, 2.27], [5.2, 3.68, 9.54], [0.97, 5.73, 4.36], [7.97, 5.42, 1.76], [3.65, 7.83, 2.19], [0.04, 4.26, 6.75]], "Ta": [[7.61, 8.63, 6.52], [5.55, 9.12, 8.91], [0.5, 6.43, 9.19], [2.65, 10.72, 7.88], [1.85, 8.64, 4.75], [5.42, 3.46, 6.13], [2.99, 1.11, 4.5], [0.09, 4.18, 0.08], [8.64, 4.39, 10.1], [8.52, 5.24, 6.59], [5.01, 10.03, 5.77], [7.9, 0.65, 5.52], [5.36, 0.42, 10.45], [0.89, 1.77, 8.7], [11.37, 10.85, 5.81]]}}, "density": {"method": "The volume that VASP's r²SCAN+rVV10 gave after the learned potential's quench.", "known_error": "It was 4% from the measured density (root mean square) in 45 oxide glasses and dense films.", "g_per_cm3": 5.01}, "thermal_conductivity": {"method": "Calculated by the harmonic theory of Allen and Feldman, in r²SCAN+rVV10 without spin, by our plane-wave PAW DFT code. That relaxed the cell's atoms again at its volume, to 0.003 eV/Å, and found its force constants by perturbation theory, at 500 eV and Γ. They were interpolated to 4×4×4 wavevectors, with the long-ranged forces of the Born charges. A mode's diffusivity sums its couplings to the others by the heat flux, and we gave that sum's delta function a Gaussian's standard deviation of 1.3 meV, which is four spacings of the lower half of the modes. The modes have Bose–Einstein statistics, and the structure is frozen at every temperature. Anharmonicity, the long free paths of sound waves, any electrons' heat and a film's interfaces are left out.", "known_error": "It usually reads low, and it failed its check on films. For about 55 bulk oxide glasses at room temperature, it gave a median 0.8 of the measured value, and 0.65 to 1.1 for eight in ten. About a quarter of those were measured as diffusivities, which we multiplied by our own heat capacities. For 19 oxide and nitride films the median was 0.8 too, but that range was 0.5 to 1.6, and it predicted the changes between one laboratory's films no better than assuming none. In–Zn and In–Ga–Zn oxides read 0.45 to 0.75, and no oxide of Hf or Zr could be checked. Other temperatures are nearly unchecked, and the cold values can be much lower still, as Si₃N₄'s was at 100 K.", "at_300_k_w_per_m_k": 0.575, "along_x_y_and_z_at_300_k_w_per_m_k": [0.587, 0.574, 0.564], "by_temperature_w_per_m_k": {"100 K": 0.303, "150 K": 0.404, "200 K": 0.477, "250 K": 0.532, "300 K": 0.575, "400 K": 0.635, "500 K": 0.672, "600 K": 0.696}}, "dielectric_response": {"method": "Perturbation theory in r²SCAN+rVV10 by our DFT code, on a shifted 2×2×2 mesh, with the ions' part from the harmonic modes at Γ. One soft mode can dominate that part in a cell.", "known_error": "These weren't themselves checked against measurements. In 356 oxide cells both constants were a median 2% above those of a method in VASP, whose static constant erred by about 25% against measured oxides. That one was 1.6 to 1.8 times too high for five of nine films with much La or Zr, and only 0.4 to 0.6 of the four highest measured constants, those of Nb₂O₅, SrTa₂O₆, LaLuO₃ and a bismuth borate.", "electronic_dielectric_constant": 3.34, "static_dielectric_constant": 10.4, "mean_born_charges_e": {"Nb": 5.66, "O": -2.17, "Si": 3.94, "Ta": 5.57}}, "run_times": ["r²SCAN+rVV10 relaxation, perturbation theory with a field and Allen–Feldman sums in our DFT code (97 atoms): 359 s on 16 vCPUs (AMD EPYC)."]}